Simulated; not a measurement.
{"formula": "In3AsTeSe2", "space_group": "Cm", "property": "band gap", "method": {"name": "HSE06, without phonons or spin–orbit coupling, but for the values that name the coupling", "program": "dft", "known_error": "In our tests on 150 semiconductors to which it gave 1 to 4 eV, HSE06 missed the measured gap by 0.3 eV on average, and was up to about 1 eV too narrow in ionic ones."}, "notes": ["The change that spin–orbit coupling makes to the gap is from HSE06 made self-consistent with it.", "In our tests on 16 gaps under 4 eV, HSE06 with the coupling was 0.2 eV narrower than measured on average, and it can be 1 eV narrower in an ionic crystal."], "values": {"band_gap_eV": 1.15, "gap_type": "direct", "valence_top_at": "Γ", "conduction_bottom_at": "Γ", "least_direct_gap_eV": 1.15, "band_gap_with_spin_orbit_eV": 1.08, "least_direct_gap_with_spin_orbit_eV": 1.08}, "structure": {"cell": {"a": 13.888, "b": 4.24, "c": 7.481, "beta": 99.71}, "sites": [["In", "2a", 0, 0, 0], ["In", "2a", 0.2327, 0, 0.7731], ["In", "2a", 0.4925, 0, 0.5147], ["As", "2a", 0.4253, 0, 0.8196], ["Te", "2a", 0.9032, 0, 0.3054], ["Se", "2a", 0.1843, 0, 0.0843], ["Se", "2a", 0.683, 0, 0.5559]], "relaxed_in": "r²SCAN+rVV10", "starting_structure": "a calculated one, made by putting other elements into a structure from the Materials Project or the Crystallography Open Database and relaxing it with the learned potential PET-OMat"}, "ground_state": {"method": "r²SCAN+rVV10", "program": "dft", "energy_above_hull_meV_per_atom": 22, "band_gap_eV": 0.71, "band_gap_with_spin_orbit_eV": 0.68, "magnetic_order": "none"}, "run_times": {"this_property": ["HSE06 single point with band energies (7 atoms, 80 k-points, bands at 3 k-points): 39 s on 16 vCPUs (AMD EPYC).", "HSE06 single point (7 atoms, 16 k-points): 10 s on 16 vCPUs (AMD EPYC).", "HSE06+SOC single point (7 atoms, 16 k-points): 68 s on 16 vCPUs (AMD EPYC).", "Together these used 31 vCPU-minutes."]}}